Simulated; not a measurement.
{"material": "amorphous SiO₂/largely crystalline HfO₂ with an oxide layer of 75% Al and 25% Y", "family": "dipole layers between amorphous silica and largely crystalline hafnia", "design": {"dopant": "Al", "codopant": "Y", "share": 25}, "added_cations_1e14_per_cm2": {"Al": 5.44, "Y": 1.81}, "method": "Learned potentials made this structure. NEP89 quenched the two films, and PET-MAD relaxed them, and then, with every mass set to 25 u, melted the middle of the stack at 5000 K, held it at 3200 K for 4.5 ps, cooled it to 1400 K in 9 ps and then to 100 K, and relaxed it. r²SCAN at 500 eV (PAW, Γ point, dipole correction) then relaxed it for up to 12 steps, towards 0.12 eV/Å. Atoms tagged 0 stayed where the potentials put them, and those tagged 2 moved as one body. The undoped stacks' and crystalline oxides' values were calculated beforehand in the DFT code, with the same PAW files. A threshold shift is the vacuum step of a blank, which is the same stack with a layer of HfO₂, less this stack's.", "check_against_measurements": "This method missed its check: for six elements, differences between mean shifts were 0.32 V off, where 0.25 was allowed and predicting no change gives 0.44. That supports a large change's direction, and not its size. The other quantities are unchecked. Measured with Al alone, in other stacks: +40 mV for each 10¹⁴/cm² (Suarez-Segovia et al., IEEE Electron Device Letters), and +0.12 V for 0.56 nm of its oxide (Zheng et al., IEEE Transactions on Electron Devices, 2022). Measured with Y alone, in other stacks: −0.14 V for 0.1 nm of its oxide, and −0.22 V for 0.7 nm (Zheng et al., IEEE Transactions on Electron Devices, 2022).", "limits": "There is no silicon channel, gate metal or fixed charge, and the layer was put at the interface by hand. The potentials have no explicit long-range electrostatics. PET-MAD's energies favour large dipoles more than r²SCAN's do, so it probably exaggerates differences between layers. The slab's free faces can set its gap. The melt's height is fixed by an assumed volume for each oxide, which the added thickness mostly repeats.", "note": "This is one small glass. Its step scatters from glass to glass by 0.6 to 1.2 V, depending on the layer, so only the mean of many is a prediction. A state's shares are as the DFT code divides it among the atoms, and another division would give other shares.", "zero_of_the_shifts": "The blank only adds HfO₂ to HfO₂, which should shift nothing, yet its vacuum step lies 0.26 ± 0.05 V from that of the stack with no layer, for an unknown cause. So the zero of these shifts is unsure by about that much, and those from the blank were mostly more negative than the measured ones. This layer's mean shift is negative from the blank and positive from the stack with no layer, so the calculation doesn't show which way it moves a threshold.", "threshold_shift_of_all_cells_V": {"mean": -0.074, "standard_error": 0.081, "cells": 128, "mean_from_the_stack_with_no_layer": 0.19}, "r2SCAN": {"vacuum_step_hafnia_less_silica_eV": 0.077, "slab_gap_eV": 2.852, "highest_filled_state_shares": {"O": 0.95, "Si": 0.0, "Hf": 0.04, "Al": 0.01, "Y": 0.0}, "lowest_empty_state_shares": {"O": 0.53, "Si": 0.47, "Hf": 0.0, "Al": 0.0, "Y": 0.0}, "threshold_shift_V": -1.67, "largest_force_left_eV_per_angstrom": 0.083, "dopants": {"Al": {"effective_coordination_number": 4.04, "oxygen_bond_angstrom": 1.774, "share_of_its_oxygens_on_Si": 0.52, "share_of_its_oxygens_on_Hf": 0.33}, "Y": {"effective_coordination_number": 5.27, "oxygen_bond_angstrom": 2.25, "share_of_its_oxygens_on_Si": 0.55, "share_of_its_oxygens_on_Hf": 0.45}}, "Si_O_Si_bridges": 39, "oxygens_on_one_Si": 17, "O_O_bonds": 0}, "structure_from_the_learned_potentials": {"cell_angstrom": [10.5, 10.5, 29.0], "elements": "O O O Si O O Si O O Si Si Si O O Si Si O Si O Si O Si Si Si O O Si O Si O O O Si Si O O Si O O Si O O Si O O O O O O O O O O Si O Si Si O O Si O O O O O O O O Si O O O O O O O Hf Hf Hf Hf Hf Hf O Hf O Hf O O O O Hf O Hf O O O Hf O O Hf O O O O O O Hf Hf O O O O Hf Hf O O O O O O O O O O Hf O O O O O Hf Hf Hf Hf O Hf O Hf O O O O O Hf O Al Y O O O Al Y O O O O Al O Al O O O Al Al", "tags": "10010000100000111011110111110010001010000100001011110011000110000111010121122221211111121222112222112211111121212121211121222121221122221212122111111111111111111111", "positions_angstrom": [[1.753, 10.205, 13.775], [1.394, 6.51, 7.597], [8.62, 4.161, 5.339], [0.526, 6.844, 11.179], [8.257, 10.079, 8.879], [5.277, 7.773, 5.811], [3.845, 8.242, 6.379], [9.301, 0.424, 6.778], [8.633, 3.254, 14.844], [4.896, 7.31, 9.09], [1.675, 0.043, 8.965], [8.517, 4.153, 8.467], [9.757, 8.275, 7.511], [2.667, 0.768, 7.928], [7.124, 9.536, 9.935], [5.78, 0.368, 14.787], [6.194, 1.926, 14.302], [6.628, 7.547, 6.665], [4.463, 6.379, 10.274], [0.853, 9.034, 13.149], [3.694, 1.124, 12.426], [6.224, 8.068, 13.744], [4.367, 3.67, 6.382], [8.419, 4.064, 16.218], [7.6, 9.859, 11.376], [9.831, 6.357, 12.132], [7.174, 3.67, 10.881], [9.976, 9.512, 12.431], [2.022, 5.938, 6.214], [6.277, 7.185, 8.232], [5.731, 9.622, 13.722], [3.202, 4.806, 6.248], [3.911, 0.792, 6.917], [8.727, 9.536, 7.429], [6.475, 2.637, 9.788], [3.847, 7.892, 7.983], [8.434, 9.688, 12.816], [3.892, 2.138, 5.959], [4.679, 3.568, 7.971], [0.535, 7.675, 8.317], [0.061, 2.708, 6.508], [7.854, 2.906, 12.087], [7.195, 4.681, 6.01], [7.486, 8.92, 6.597], [1.434, 8.998, 8.561], [0.747, 5.16, 5.497], [5.901, 7.339, 15.119], [3.81, 9.864, 6.137], [10.405, 7.34, 9.758], [5.714, 8.829, 9.804], [6.104, 4.742, 11.475], [1.964, 2.83, 11.389], [7.202, 4.192, 7.548], [10.064, 4.243, 6.159], [7.837, 8.282, 13.45], [4.975, 5.824, 11.773], [5.148, 2.332, 8.9], [7.341, 6.294, 5.949], [0.371, 0.977, 8.764], [2.958, 1.588, 11.105], [2.193, 0.268, 10.465], [2.702, 7.331, 5.625], [9.688, 4.899, 7.61], [8.979, 2.593, 8.584], [5.714, 4.137, 5.532], [1.426, 7.979, 12.027], [1.539, 5.678, 10.734], [8.19, 4.602, 9.972], [9.943, 1.676, 7.632], [3.729, 5.002, 12.468], [5.21, 1.019, 7.913], [4.84, 9.56, 18.116], [10.001, 0.764, 23.661], [1.357, 4.214, 18.027], [10.13, 1.689, 20.03], [1.252, 3.157, 21.645], [3.004, 4.574, 22.126], [1.252, 1.912, 23.232], [8.257, 7.156, 23.236], [10.092, 5.418, 18.257], [6.504, 4.576, 22.125], [8.431, 2.597, 19.516], [6.616, 0.16, 16.137], [8.155, 7.89, 19.578], [9.994, 9.521, 20.065], [6.794, 10.467, 18.116], [6.279, 6.935, 19.713], [8.263, 8.406, 21.653], [8.187, 6.163, 18.274], [1.253, 5.685, 21.845], [10.004, 9.821, 22.139], [1.255, 8.406, 21.652], [3.14, 0.338, 18.215], [2.544, 9.949, 16.569], [10.007, 8.453, 23.615], [3.003, 8.455, 23.609], [8.253, 1.91, 23.231], [3.001, 3.207, 23.601], [5.523, 7.128, 12.562], [6.327, 5.461, 18.28], [10.002, 3.206, 23.606], [4.752, 0.436, 21.842], [4.591, 1.673, 17.747], [0.462, 9.219, 17.904], [6.533, 9.453, 20.049], [1.46, 4.832, 13.505], [4.715, 8.227, 19.543], [1.315, 2.798, 19.566], [4.755, 5.689, 21.837], [8.643, 0.91, 18.246], [6.5, 3.206, 23.596], [8.912, 3.561, 17.72], [3.001, 9.823, 22.135], [2.94, 5.493, 18.375], [3.008, 6.012, 23.654], [4.59, 4.193, 18.015], [8.255, 0.433, 21.846], [3.108, 1.8, 19.823], [2.898, 7.297, 15.578], [2.994, 4.353, 20.023], [3.002, 0.766, 23.657], [10.055, 6.913, 19.717], [1.251, 0.434, 21.848], [4.75, 3.163, 21.642], [6.502, 9.824, 22.134], [6.557, 1.683, 19.458], [6.504, 6.013, 23.653], [7.932, 8.865, 17.95], [8.259, 3.157, 21.644], [8.255, 5.686, 21.842], [1.469, 8.426, 16.243], [4.836, 2.8, 19.519], [4.751, 1.912, 23.226], [4.756, 7.159, 23.232], [10.004, 6.011, 23.658], [10.004, 4.572, 22.13], [4.688, 6.67, 17.64], [1.255, 7.158, 23.237], [2.969, 7.04, 19.646], [6.506, 8.455, 23.606], [2.874, 9.558, 19.872], [4.754, 8.411, 21.65], [6.5, 0.766, 23.655], [1.108, 8.164, 19.526], [9.475, 5.34, 16.11], [3.042, 4.432, 14.156], [10.24, 5.97, 14.114], [6.543, 4.216, 19.853], [1.255, 6.786, 17.726], [6.824, 4.365, 16.486], [2.983, 1.008, 13.997], [4.869, 2.903, 15.951], [9.998, 4.238, 19.941], [2.99, 2.75, 14.576], [8.28, 0.516, 13.654], [0.393, 8.107, 14.489], [4.475, 6.685, 15.836], [1.227, 1.216, 18.232], [2.032, 4.477, 11.808], [4.018, 2.098, 9.997], [4.25, 0.683, 15.162], [4.156, 4.993, 15.353], [7.83, 2.199, 13.677], [10.238, 0.269, 18.739]]}, "structure_after_r2SCAN": {"cell_angstrom": [10.5, 10.5, 29.0], "elements": "O O O Si O O Si O O Si Si Si O O Si Si O Si O Si O Si Si Si O O Si O Si O O O Si Si O O Si O O Si O O Si O O O O O O O O O O Si O Si Si O O Si O O O O O O O O Si O O O O O O O Hf Hf Hf Hf Hf Hf O Hf O Hf O O O O Hf O Hf O O O Hf O O Hf O O O O O O Hf Hf O O O O Hf Hf O O O O O O O O O O Hf O O O O O Hf Hf Hf Hf O Hf O Hf O O O O O Hf O Al Y O O O Al Y O O O O Al O Al O O O Al Al", "tags": "10010000100000111011110111110010001010000100001011110011000110000111010121122221211111121222112222112211111121212121211121222121221122221212122111111111111111111111", "positions_angstrom": [[1.754, 10.032, 13.652], [1.394, 6.51, 7.597], [8.62, 4.161, 5.339], [0.525, 6.697, 11.134], [8.257, 10.079, 8.879], [5.277, 7.773, 5.811], [3.845, 8.242, 6.379], [9.301, 0.424, 6.778], [8.627, 2.989, 14.76], [4.896, 7.31, 9.09], [1.675, 0.043, 8.965], [8.517, 4.153, 8.467], [9.757, 8.275, 7.511], [2.667, 0.768, 7.928], [7.121, 9.481, 9.917], [5.739, 0.104, 14.744], [6.179, 1.646, 14.259], [6.628, 7.547, 6.665], [4.475, 6.313, 10.229], [0.875, 8.818, 13.109], [3.748, 1.005, 12.39], [6.215, 7.847, 13.732], [4.367, 3.67, 6.382], [8.4, 3.715, 16.175], [7.631, 9.644, 11.362], [9.841, 6.185, 12.09], [7.175, 3.575, 10.866], [9.98, 9.26, 12.406], [2.022, 5.938, 6.214], [6.277, 7.185, 8.232], [5.697, 9.385, 13.658], [3.202, 4.806, 6.248], [3.911, 0.792, 6.917], [8.727, 9.536, 7.429], [6.505, 2.568, 9.739], [3.847, 7.892, 7.983], [8.447, 9.455, 12.804], [3.892, 2.138, 5.959], [4.679, 3.568, 7.971], [0.535, 7.675, 8.317], [0.061, 2.708, 6.508], [7.834, 2.767, 12.056], [7.195, 4.681, 6.01], [7.486, 8.92, 6.597], [1.434, 8.998, 8.561], [0.747, 5.16, 5.497], [5.889, 7.099, 15.094], [3.81, 9.864, 6.137], [10.411, 7.284, 9.742], [5.681, 8.818, 9.789], [6.049, 4.588, 11.439], [1.946, 2.703, 11.409], [7.202, 4.192, 7.548], [10.064, 4.243, 6.159], [7.831, 8.065, 13.447], [4.935, 5.689, 11.722], [5.148, 2.332, 8.9], [7.341, 6.294, 5.949], [0.371, 0.977, 8.764], [2.989, 1.516, 11.103], [2.228, 0.211, 10.447], [2.702, 7.331, 5.625], [9.688, 4.899, 7.61], [8.979, 2.593, 8.584], [5.714, 4.137, 5.532], [1.463, 7.794, 11.969], [1.494, 5.509, 10.652], [8.175, 4.558, 9.984], [9.943, 1.676, 7.632], [3.678, 4.882, 12.409], [5.21, 1.019, 7.913], [4.809, 9.13, 18.06], [9.963, 0.232, 23.606], [1.333, 3.758, 17.99], [10.089, 1.194, 19.978], [1.214, 2.625, 21.59], [2.966, 4.043, 22.071], [1.214, 1.38, 23.177], [8.22, 6.625, 23.181], [10.083, 4.961, 18.225], [6.466, 4.044, 22.07], [8.398, 2.119, 19.45], [6.564, -0.172, 16.081], [8.146, 7.428, 19.521], [9.942, 9.018, 19.999], [6.775, 10.004, 18.053], [6.254, 6.47, 19.692], [8.225, 7.874, 21.598], [8.168, 5.697, 18.273], [1.215, 5.153, 21.79], [9.966, 9.289, 22.084], [1.217, 7.874, 21.597], [3.108, -0.113, 18.153], [2.53, 9.524, 16.466], [9.97, 7.921, 23.56], [2.965, 7.923, 23.554], [8.215, 1.378, 23.176], [2.963, 2.675, 23.546], [5.524, 6.95, 12.528], [6.306, 5.021, 18.279], [9.964, 2.674, 23.551], [4.714, -0.096, 21.787], [4.473, 1.286, 17.666], [0.466, 8.768, 17.869], [6.506, 8.974, 19.977], [1.437, 4.66, 13.487], [4.693, 7.764, 19.48], [1.276, 2.306, 19.512], [4.717, 5.157, 21.782], [8.618, 0.446, 18.185], [6.463, 2.674, 23.541], [8.889, 3.122, 17.635], [2.963, 9.291, 22.08], [2.915, 5.033, 18.341], [2.97, 5.48, 23.599], [4.569, 3.78, 17.959], [8.217, -0.099, 21.791], [3.067, 1.291, 19.786], [2.888, 6.895, 15.502], [2.976, 3.836, 19.955], [2.965, 0.234, 23.602], [10.059, 6.426, 19.67], [1.213, -0.098, 21.792], [4.712, 2.631, 21.587], [6.465, 9.292, 22.079], [6.502, 1.219, 19.353], [6.467, 5.481, 23.598], [7.901, 8.393, 17.877], [8.221, 2.625, 21.589], [8.218, 5.154, 21.787], [1.461, 8.007, 16.213], [4.773, 2.338, 19.455], [4.714, 1.38, 23.171], [4.718, 6.627, 23.177], [9.966, 5.479, 23.603], [9.967, 4.04, 22.075], [4.675, 6.274, 17.612], [1.217, 6.626, 23.182], [2.957, 6.54, 19.627], [6.468, 7.923, 23.551], [2.847, 9.056, 19.8], [4.716, 7.879, 21.595], [6.463, 0.234, 23.6], [1.105, 7.686, 19.486], [9.456, 5.001, 16.088], [3.03, 4.225, 14.12], [10.155, 5.718, 14.08], [6.504, 3.726, 19.804], [1.266, 6.335, 17.675], [6.807, 4.004, 16.436], [2.969, 0.815, 13.929], [4.835, 2.6, 15.92], [9.954, 3.732, 19.875], [2.951, 2.536, 14.525], [8.3, 0.302, 13.604], [0.421, 7.852, 14.424], [4.493, 6.373, 15.82], [1.185, 0.75, 18.173], [1.99, 4.36, 11.781], [4.023, 2.107, 10.004], [4.206, 0.428, 15.103], [4.232, 4.694, 15.272], [7.796, 1.963, 13.612], [10.206, -0.205, 18.696]]}, "run_times": ["melt and quench of 2 cells with the learned potential PET-MAD, 64 runs (164 atoms): 2,008 to 5,995 s each on 4 vCPUs (AMD EPYC, Intel Xeon).", "r²SCAN relaxation, 128 runs (164 atoms): 88 to 833 s each on 16 vCPUs (AMD EPYC, Intel Xeon).", "HSE06 single point, 4 runs (164 atoms): 411 to 614 s each on 16 vCPUs (AMD EPYC)."]}